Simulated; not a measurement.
{"title": "HF breaking the Si–Si dimer bond of (*Si)₂(*SiH)SiBr, on Si(100)-(2×1), with one H on each dimer atom", "sort": "cleavage of a dimer bond", "process": "chemical etching, by neutral molecules or atoms in a vacuum, with no ions, light or solvent", "equation": "(*Si)₂(*SiH)SiBr + HF(g) → (*Si)₂SiBrF + *SiH₂", "notation": "A star marks an atom that is bound to the rest of the solid, a dot a dangling bond, and (g) one molecule or atom in the gas.", "surface": "Si(100)-(2×1), with one H on each dimer atom. On the reacting Si atom, Br took the place of H.", "molecules": ["HF, hydrogen fluoride"], "series": [{"series": "A molecule breaks one of a surface atom's bonds (the proton's relay: none; the surface: Si(100)-(2×1), with one H on each dimer atom; the site: 1; the bond: to *SiH (a dimer bond); the atom's end groups: Br; the atom's bonds to the solid: 3)", "what_changes": "the etchant", "here": "HF"}, {"series": "A molecule breaks one of a surface atom's bonds (the etchant: HF; the proton's relay: none; the surface: Si(100)-(2×1), with one H on each dimer atom; the site: 1; the bond: to *SiH (a dimer bond); the atom's bonds to the solid: 3)", "what_changes": "the atom's end groups", "here": "Br"}, {"series": "A molecule breaks one of a surface atom's bonds (the etchant: HF; the proton's relay: none; the atom's end groups: Br; the atom's bonds to the solid: 3; the kind of bond: one to the solid)", "what_changes": "the surface and its site", "here": "Si(100)-(2×1), with one H on each dimer atom; site 1; (*Si)₂(*SiH)SiBr; bond to *SiH (a dimer bond)"}], "method": {"slab": "The slab was cut from the bulk crystal, with 7 atomic layers and an H-capped back. The lowest 2 layers and their H are held. For this record DFT relaxed all but the 32 held atoms of the slab's 80 (Si₅₆H₂₃Br), in a periodic cell of 10.87 by 10.87 Å at 90° (1.18 nm²) that is 25 Å high. The cell's sides and the held atoms' places were set beforehand, with our DFT code, another plane-wave PAW code.", "dft": "Plane-wave PAW DFT in VASP 6.6.1, with a cutoff of 500 eV, a 2×2 mesh of k-points shifted from Γ by 0.5 and 0.5 of a step, Gaussian smearing of 0.01 eV and a dipole correction. Each gas is one molecule in a box, at the same cutoff. The PAW datasets are VASP's Br_GW, F_GW_new, H_GW and Si, whose projectors are applied in real space on slabs. Structures were converged on r²SCAN+rVV10's own forces, to 0.03 eV/Å unless a doubt says otherwise, by our optimiser, in which a learned potential only chooses the next point. Each energy is then a single point from a fresh start, with its total moment held at a whole number. Where a closed shell on a slab had orbitals that polarise easily, or a narrow gap, a start with opposed moments was tried too, and a triplet if that won, if the gap was narrow or, in r²SCAN+rVV10, if one atom had filled and empty levels close together. A molecule with a small gap was tried at other total moments. Other methods began from r²SCAN+rVV10's moments, and on a slab kept an open shell's total. The lowest state is given, and that search can miss a lower one. The values in HSE06-D3(BJ), rev-vdW-DF2 and RPBE are such single points on r²SCAN+rVV10's structures, and not those methods' own minima or saddles. RPBE has no dispersion term, so can put a state that dispersion binds, as it does a large adsorbed molecule, far too high. Short launches in RPBE start each run, seed its spins, and print the charges of r²SCAN+rVV10's orbitals, which they then hold still. Their energies and forces, of which VASP can warn, aren't used. HSE06's exact exchange is on VASP's coarser grid (PRECFOCK = Fast), which by an estimate puts about 1% of such cases off by 0.02 to 0.05 eV, or over 10% of a small value.", "search": "Paths were searched with the potential PET-MAD (PET-MAD-S 1.6, learned from r²SCAN without spin), with D3(BJ) added. From 1 choice of reacting atoms it relaxed 97 poses with the bonds half made, tried to climb from 3 of them to saddles, and drove the bonds from 10 other starts, and found 11 paths, repeats included. 2 of the lowest paths were then tried in DFT. The record gives one that runs downhill from the gas if there is one, and otherwise the lowest, preferring those without side reactions. Each saddle has a negative curvature in DFT, and was followed down on both sides. A lower path, or another reaction altogether, may exist. Any barrier between the gas and the path's start wasn't searched for in DFT. Beside those counts, a second search from 23 new starts, with another learned potential, offered DFT one further path. The path that is given came from it. The lowest product was also sought by a second search, from new starts.", "clusters": "A value “on a cluster” is the slab's in HSE06-D3(BJ), plus the named method's less HSE06-D3(BJ)'s on H14BrFSi9, which is cut from each structure around the reacting atoms, with H on its 12 cut bonds. A gas is its own cluster. Those runs are PySCF's, all-electron and scalar-relativistic (X2C), with density fitting and no counterpoise correction. The functionals are in x2c-TZVPPall with added diffuse functions, and the VV10 and rVV10 terms are evaluated on densities that were converged without them. Whatever the cluster leaves out, such as most of a molecule's binding by dispersion, stays the hybrid's. As a test of the cut, the change from r²SCAN+rVV10 to HSE06-D3(BJ) in the barrier differs by 0.06 eV between cluster and slab, or 3% of that value. In six steps of deposition, ωB97M-V's values on a cluster lay a mean 0.07 eV (6%) from its values on the whole slab in our DFT code, mostly binding more, and 0.19 eV (25%) for one adsorption.", "zero_point_terms": "They are harmonic, from the vibrations of 10 atoms at and around the reacting bonds, with all the others held. DFT's are from central differences of 0.03 Å, which soften the turning of an X–H, so that a free H₂'s or HF's reads up to about 200i cm⁻¹. "}, "known_errors": ["Where 17 saddles from the same search were set against experiments, mostly for small molecules on silicon and metals, r²SCAN+rVV10's energy from the gas was off by 0.38 eV on average (70% of their mean size), and too low in 16. Against seven measured activation energies of eliminations from silanes, halodisilanes and germanes in the gas, r²SCAN+rVV10 with zero-point terms was off by 0.18 eV on average (8%), and missed our mark on the changes between like reactions (0.28 eV off, or about 100% of their mean size). On those molecules ωB97M-V (7%) and CCSD(T) (5%) met our marks. The highest step of one atom's removal didn't predict the measured activation energies of eight whole etches of Si and SiO₂, and missed our mark. Three of those, all by halogens or their atoms, had a stage for which no path to a stable product was found, and the other five were off by 0.8 eV on average (about 80%). These checks, and any counts of repeated searches, are from calculations in our DFT code, another code. The quickest 26 of 28 steps that were searched afresh in both codes had the same sort of outcome, though in one a search found only a part of the path. Their r²SCAN+rVV10 barriers and other energies differed by a mean 0.018 eV (under 2%), and by at most 0.05 eV but for two reaction energies (0.13 and 0.28 eV), whose searches probably found different products. The other 2 weren't compared.", "In a random 44 steps with a whole barrier, a harder search from another seed moved that by a mean 0.04 eV (3%), and lowered no highest saddle by over 0.05 eV, but in two it found only a barrier 0.3 or 0.5 eV (5 or 48%) higher. Of eight with a partial or stray path, it lowered one by 1.05 eV (75% of those barriers' mean). Of 11 with no barrier, it gave a saddle in one. ", "Energies are electronic ones, extrapolated to no smearing, with no zero-point, thermal or entropy terms and no spin–orbit coupling. They hold for this slab and coverage, and the slab's size wasn't varied for this case."], "doubts": ["This is the flat monohydride, whereas a wafer that was last cleaned in HF is rougher and richer in H."], "reacting_bonds": {"mechanism_searched": "The reacting Si atom gains F, and the Si atom from which it parts gains H.", "site_and_mechanism": "directly", "bonds_to_form": ["Si49–F81", "Si52–H82"], "bonds_to_break": ["F81–H82", "Si49–Si52"]}, "outcome": "One saddle was found on the path.", "values": [{"quantity": "barrier", "definition": "The energy of the saddle less that of the adsorbed complex. The path itself starts 0.05 eV above the latter, and no barrier between those two was calculated.", "eV": {"r²SCAN+rVV10": 1.73, "HSE06-D3(BJ)": 1.85, "rev-vdW-DF2": 1.62, "RPBE": 1.81, "ωB97M-V on a cluster": 1.86}, "agreement": "The slab's 3 methods with dispersion span 0.23 eV, or 13% of r²SCAN+rVV10's value.", "zero_point_term_to_add_eV": {"r²SCAN+rVV10": -0.13}}, {"quantity": "saddle's energy from the gas", "definition": "The energy of the saddle less that of the reactants apart. It's negative where the saddle lies below the gas's level.", "eV": {"r²SCAN+rVV10": 1.38, "HSE06-D3(BJ)": 1.56, "rev-vdW-DF2": 1.3, "RPBE": 1.81, "ωB97M-V on a cluster": 1.58}, "agreement": "The slab's 3 methods with dispersion agree on the sign, and span 0.26 eV, or 19% of r²SCAN+rVV10's value. RPBE, without dispersion, has the same sign as r²SCAN+rVV10.", "zero_point_term_to_add_eV": {"r²SCAN+rVV10": -0.08}}, {"quantity": "reverse barrier", "definition": "The energy of the saddle less that of the path's end.", "eV": {"r²SCAN+rVV10": 2.59, "HSE06-D3(BJ)": 2.59, "rev-vdW-DF2": 2.37, "RPBE": 2.34, "ωB97M-V on a cluster": 2.87}, "agreement": "The slab's 3 methods with dispersion span 0.22 eV, or 8% of r²SCAN+rVV10's value.", "zero_point_term_to_add_eV": {"r²SCAN+rVV10": -0.12}}, {"quantity": "adsorption energy", "definition": "The energy of the adsorbed complex less that of the reactants apart. It's negative where the gas binds, before it reacts. Only places near the reacting sites were searched.", "eV": {"r²SCAN+rVV10": -0.36, "HSE06-D3(BJ)": -0.29, "rev-vdW-DF2": -0.32, "RPBE": -0.01, "ωB97M-V on a cluster": -0.27}, "agreement": "The slab's 3 methods with dispersion agree on the sign, and span 0.07 eV, or 19% of r²SCAN+rVV10's value.", "zero_point_term_to_add_eV": {"r²SCAN+rVV10": 0.05}}, {"quantity": "reaction energy", "definition": "The energy of the path's end less that of the reactants apart. It's negative where the step releases energy. The product is the minimum in which this path ends, and may not be the lowest.", "eV": {"r²SCAN+rVV10": -1.21, "HSE06-D3(BJ)": -1.03, "rev-vdW-DF2": -1.07, "RPBE": -0.54, "ωB97M-V on a cluster": -1.29}, "agreement": "The slab's 3 methods with dispersion agree on the sign, and span 0.18 eV, or 15% of r²SCAN+rVV10's value. RPBE, without dispersion, has the same sign as r²SCAN+rVV10.", "zero_point_term_to_add_eV": {"r²SCAN+rVV10": 0.04}}], "rate_constants": {"about": "log₁₀ of rates in s⁻¹ over one saddle at one site, by harmonic transition-state theory. Each takes its method's energies, and r²SCAN+rVV10's quantum vibrations of the atoms that the zero-point terms cover, with those under 50 cm⁻¹ raised to that. The spread is that of the methods with dispersion. It isn't the whole error, since tunnelling, other paths, anharmonic motion and the other atoms' entropy are left out. None is given where a barrier is too low for the theory, or from a molecule that the method binds by under 3kT. They haven't been checked against measurements, and aren't rates of growth or etching.", "tables": [{"of": "From the gas over the saddle. It's for a free site and an ideal gas at 1 Torr, and holds while adsorbed molecules mostly desorb again. None is given where they would mostly fill the site.", "rates": [{"celsius": 25, "log10_per_second": {"r²SCAN+rVV10": -18.7, "HSE06-D3(BJ)": -21.8, "rev-vdW-DF2": -17.5, "RPBE": -26.0, "ωB97M-V on a cluster": -22.2}, "spread_in_decades": 4.7}, {"celsius": 250, "log10_per_second": {"r²SCAN+rVV10": -9.4, "HSE06-D3(BJ)": -11.1, "rev-vdW-DF2": -8.6, "RPBE": -13.5, "ωB97M-V on a cluster": -11.3}, "spread_in_decades": 2.7}, {"celsius": 600, "log10_per_second": {"r²SCAN+rVV10": -4.2, "HSE06-D3(BJ)": -5.3, "rev-vdW-DF2": -3.8, "RPBE": -6.7, "ωB97M-V on a cluster": -5.4}, "spread_in_decades": 1.6}]}, {"of": "From the adsorbed complex over the saddle. The molecule can desorb instead, so this doesn't rank gases by how readily they react.", "rates": [{"celsius": 25, "log10_per_second": {"r²SCAN+rVV10": -14.8, "HSE06-D3(BJ)": -16.7, "rev-vdW-DF2": -12.8, "RPBE": null, "ωB97M-V on a cluster": -16.9}, "spread_in_decades": 4.1}, {"celsius": 250, "log10_per_second": {"r²SCAN+rVV10": -3.1, "HSE06-D3(BJ)": -4.2, "rev-vdW-DF2": -2.0, "RPBE": null, "ωB97M-V on a cluster": -4.3}, "spread_in_decades": 2.3}, {"celsius": 600, "log10_per_second": {"r²SCAN+rVV10": 3.1, "HSE06-D3(BJ)": 2.4, "rev-vdW-DF2": 3.8, "RPBE": null, "ωB97M-V on a cluster": null}}]}, {"of": "Backwards from the path's end over the saddle.", "rates": [{"celsius": 25, "log10_per_second": {"r²SCAN+rVV10": -29.0, "HSE06-D3(BJ)": -29.0, "rev-vdW-DF2": -25.2, "RPBE": -24.8, "ωB97M-V on a cluster": -33.7}, "spread_in_decades": 8.5}, {"celsius": 250, "log10_per_second": {"r²SCAN+rVV10": -10.8, "HSE06-D3(BJ)": -10.8, "rev-vdW-DF2": -8.6, "RPBE": -8.4, "ωB97M-V on a cluster": -13.5}, "spread_in_decades": 4.9}, {"celsius": 600, "log10_per_second": {"r²SCAN+rVV10": -1.1, "HSE06-D3(BJ)": -1.0, "rev-vdW-DF2": 0.2, "RPBE": 0.4, "ωB97M-V on a cluster": -2.7}, "spread_in_decades": 2.9}]}]}, "notes": ["A separate search over sites and conformers found no product of this equation alone that lies more than 0.05 eV below this path's."], "states": {"about": "All of these are r²SCAN+rVV10's, unless a key names another method. An atom's number is its place in the cell, and a bonded neighbour is any atom within about 1.3 times the sum of the covalent radii, which at a saddle can be a mere contact. Energies count from the surface before the step, with any arriving gas far away. An imaginary wavenumber is from DFT's curvature along a direction that the optimiser's model gave, so its size is roughly a lower limit. Stiff vibrations are the harmonic ones above 1300 cm⁻¹, of the atoms around the reacting bonds alone. A slab's gap and edges are those of the whole thin slab at its k-points, surface states and underside included, so they aren't the material's own. Those points omit Γ, so they can overstate even the slab's gap, and serve only to compare states. Where a molecule has no bound empty level, its LUMO is a state of its box. The dipole is the whole cell's, and is positive where its positive end is on top. Bader's charges are left out where their basins were doubtful, and on a slab with covalent bonds between like atoms, where their signs can mislead. Hirshfeld's are on another scale, and are usually several times smaller. ", "in_order": [{"state": "the surface before the step", "is": "a minimum", "lengths_Å": {"Si49–Si52": 2.41}, "stiff_vibrations_per_cm": [2165], "bonded_neighbours_Å": {"Si49": "Br80 2.25, Si41 2.35, Si48 2.35, Si52 2.41", "Si52": "H75 1.49, Si44 2.35, Si43 2.35, Si49 2.41"}, "hirshfeld_charges_e": {"Si49": 0.08, "Si52": 0.07}, "gap_eV": {"r²SCAN+rVV10": 1.67, "HSE06-D3(BJ)": 2.1}, "band_edges_from_the_vacuum_eV": {"r²SCAN+rVV10": {"highest_filled": -5.45, "lowest_empty": -3.78}, "HSE06-D3(BJ)": {"highest_filled": -5.72, "lowest_empty": -3.61}}, "dipole_e_Å": -0.09}, {"state": "the arriving gas", "is": "a molecule of HF", "lengths_Å": {"F81–H82": 0.92}, "stiff_vibrations_per_cm": [4055], "bonded_neighbours_Å": {"F81": "H82 0.92", "H82": "F81 0.92"}, "hirshfeld_charges_e": {"F81": -0.22, "H82": 0.22}, "homo_lumo_gap_eV": {"r²SCAN+rVV10": 9.72, "HSE06-D3(BJ)": 10.73}}, {"state": "the adsorbed complex", "is": "a minimum off the path, the lowest that was found with the gas whole, which may lie at another site", "energy_eV": -0.36, "lengths_Å": {"F81–H82": 0.94, "H82–Br80": 2.21, "F81–Si46": 3.16}, "stiff_vibrations_per_cm": [2164, 3584], "bonded_neighbours_Å": {"Si46": "Si35 2.35, Si54 2.35, Si51 2.35, Si34 2.38", "Br80": "Si49 2.29", "F81": "H82 0.94", "H82": "F81 0.94"}, "hirshfeld_charges_e": {"Si46": 0.01, "Br80": -0.04, "F81": -0.18, "H82": 0.12}, "gap_eV": {"r²SCAN+rVV10": 1.67, "HSE06-D3(BJ)": 2.1}, "dipole_e_Å": -0.05}, {"state": "the path's start", "is": "a minimum", "energy_eV": -0.3, "lengths_Å": {"Si49–F81": 3.61, "Si52–H82": 3.44, "F81–H82": 0.94, "Si49–Si52": 2.41}}, {"state": "the saddle", "is": "a saddle", "energy_eV": 1.38, "lengths_Å": {"Si49–F81": 2.0, "Si52–H82": 1.87, "F81–H82": 1.09, "Si49–Si52": 2.94}, "angles_deg": {"H82–F81–Si49": 74, "Si52–Si49–F81": 71, "F81–H82–Si52": 171, "Si49–Si52–H82": 43}, "imaginary_wavenumber_per_cm": 672, "stiff_vibrations_per_cm": [1549, 2101], "bonded_neighbours_Å": {"Si49": "F81 2.00, Br80 2.28, Si48 2.34, Si41 2.37", "Si52": "H75 1.50, H82 1.87, Si44 2.33, Si43 2.34", "F81": "H82 1.09, Si49 2.00", "H82": "F81 1.09, Si52 1.87"}, "hirshfeld_charges_e": {"Si49": 0.17, "Si52": 0.04, "F81": -0.12, "H82": 0.06}, "gap_eV": {"r²SCAN+rVV10": 1.71, "HSE06-D3(BJ)": 2.14}, "dipole_e_Å": -0.11}, {"state": "the path's end", "is": "a minimum", "energy_eV": -1.21, "lengths_Å": {"Si49–F81": 1.61, "Si52–H82": 1.48, "F81–H82": 2.37, "Si49–Si52": 4.09}, "stiff_vibrations_per_cm": [2156, 2229], "bonded_neighbours_Å": {"Si49": "F81 1.61, Br80 2.23, Si41 2.34, Si48 2.34", "Si52": "H82 1.48, H75 1.49, Si44 2.35, Si43 2.35", "F81": "Si49 1.61", "H82": "Si52 1.48"}, "hirshfeld_charges_e": {"Si49": 0.23, "Si52": 0.13, "F81": -0.17, "H82": -0.07}, "gap_eV": {"r²SCAN+rVV10": 1.72, "HSE06-D3(BJ)": 2.15}, "dipole_e_Å": -0.09}]}, "structures": {"about": "Positions in Å of the reacting groups and the atoms that hold them, with the vacuum along +z. The minima and saddles are r²SCAN+rVV10's. The slab is periodic in its plane, so two bonded atoms may be printed a cell apart.", "the path's start": "Si41 4.17 6.74 13.69; Si43 4.00 1.43 13.75; Si44 6.72 4.16 13.72; Si48 1.41 3.99 13.72; Si49 3.24 4.93 14.86; Si52 4.94 3.22 14.94; H75 5.32 2.91 16.35; Br80 2.65 5.63 16.96; F81 2.73 2.50 17.48; H82 2.69 3.43 17.53", "the saddle": "Si41 4.19 6.70 13.71; Si43 4.01 1.41 13.71; Si44 6.74 4.17 13.70; Si48 1.40 3.98 13.72; Si49 2.98 5.13 15.02; Si52 5.09 3.09 14.93; H75 5.69 2.51 16.18; Br80 1.96 6.71 16.32; F81 2.90 4.03 16.69; H82 3.77 3.66 16.13", "the path's end": "Si41 4.14 6.78 13.70; Si43 4.03 1.39 13.75; Si44 6.76 4.12 13.75; Si48 1.36 4.01 13.70; Si49 2.82 5.33 14.96; Si52 5.71 2.44 15.02; H75 6.77 1.39 15.06; Br80 1.74 6.43 16.57; F81 3.79 4.35 15.79; H82 5.42 2.74 16.44"}, "run_times": ["search for the step's paths with the learned potential PET-MAD and D3(BJ) (82 atoms): 1,216 s on 16 vCPUs (AMD EPYC).", "starts for a second search with the learned potential PET-MAD and D3(BJ) (82 atoms): 269 s on 8 vCPUs (AMD EPYC).", "searches for saddles and their ends with a learned potential, and not DFT (82 atoms): 62 s on one shared H100.", "single points on a second search's paths with the learned potential PET-MAD and D3(BJ) (82 atoms): 46 s on 4 vCPUs (AMD EPYC).", "search for the lowest product with the learned potential PET-MAD and D3(BJ) (82 atoms): 174 s on 16 vCPUs (AMD EPYC).", "first guesses at the step's saddles with the learned potential PET-MAD and D3(BJ) (82 atoms): 269 s on 16 vCPUs (AMD EPYC).", "relaxations with a learned potential, and not DFT (82 atoms): 34 s on one shared H100.", "checks of the proposed structures with the learned potential PET-MAD and D3(BJ) (82 atoms): 15 s on 8 vCPUs (AMD EPYC).", "single points of a molecule or a capped cluster in HSE06-D3(BJ), ωB97M-V, r²SCAN+rVV10, in a triple-zeta basis, in PySCF, 4 runs (23 to 25 atoms): 206 to 325 s each on 16 vCPUs (AMD EPYC).", "single points of a molecule or a capped cluster in HSE06-D3(BJ), ωB97M-V, r²SCAN+rVV10, in a triple-zeta basis, in PySCF (2 atoms): 10 s on 8 vCPUs (AMD EPYC)."]}